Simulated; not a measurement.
{"formula": "TaPd2Cu", "space_group": "Pmmn", "property": "Bader charges", "method": {"name": "r²SCAN, with Bader's analysis of the density", "program": "our DFT code", "known_error": "In our tests on over 100 crystals, our DFT code's and VASP's mean charges of an element differed by 0.01 e in the median, and by about 0.3 e at most, in perchlorates, where our DFT code's match a calculation with all the electrons."}, "notes": ["A Bader charge is not an oxidation state: in a salt it's usually smaller, and in an alloy it also counts how the atoms share the space.", "Our own script averages the atoms' charges, and gives any maximum of the density on a bond between two like atoms of a non-metal or metalloid to those atoms.", "Electrons between the atoms, as in an electride, count as an atom's unless the density has a maximum there.", "The values leave out spin–orbit coupling."], "structure": {"origin_choice": 2, "cell": {"a": 4.542, "b": 5.441, "c": 4.709}, "sites": [["Ta", "2a", 0.25, 0.25, 0.1565], ["Pd", "4e", 0.25, 0.5017, 0.6739], ["Cu", "2b", 0.25, 0.75, 0.1716]], "relaxed_in": "r²SCAN", "starting_structure": "a calculated one, made by putting other elements into a structure from the Materials Project or the Crystallography Open Database and relaxing it with the learned potential PET-OMat"}, "values": {"mean_charges_e": {"Ta": 1.52, "Pd": -0.69, "Cu": -0.14}, "mean_basin_volumes_Å3": {"Ta": 13.2, "Pd": 16.5, "Cu": 12.1}}, "ground_state": {"method": "r²SCAN", "program": "our DFT code", "energy_above_hull_meV_per_atom": 22, "magnetic_order": "none"}, "run_times": {"this_property": ["Our DFT code, r²SCAN single point with Bader charges (8 atoms, 784 k-points): 35 s on 4 vCPUs (AMD EPYC)."]}}